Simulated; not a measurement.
{"formula": "Y3MgCo2", "space_group": "P4/mmm", "property": "optical response and colour of a metal", "method": {"name": "r²SCAN", "program": "dft", "known_error": "In our tests on 21 metals, its reflectance near 633 nm missed the measured one by 4 percentage points in the median, but by 19 to 28 in copper, TiN and AuAl₂, and in an earlier test by 38 in VN."}, "notes": ["The spectrum is that of independent particles, without local fields or spin–orbit coupling. The free electrons' damping isn't calculated, but taken as 0.1 eV. The transitions between bands are smeared by 0.1 eV, and their lifetimes, which would smooth peaks and dips, are left out.", "A reflectance is a flat surface's at normal incidence, and the colour is that of its mirror reflection in daylight. They and ε are means over polarisations. The film is free-standing and has that mean ε, and the sunlight is AM1.5G. The sphere is far smaller than the wavelength, and a value for a range is a mean over photon energy.", "These are the figures of the magnetic order that is given, and can change much with that order. The plasma energy and colour can be far off if the moments are false.", "The lowest plasmon is taken as the first energy at which ε₁ rises through zero with an ε₂ under 2, or under 5 if that zero is sharp. The strongest peak of energy loss can lie far higher. Over 8 eV ε₁ often grazes zero, so the plasmon can be many eV wide, and another zero could have counted. Its energy hasn't been tested against measurement.", "The remaining notes are on the crystal's structure and ground state.", "r²SCAN can give a metal moments that are too large, or that the real one lacks, and can choose the wrong order."], "values": {"unscreened_plasma_energy_of_free_electrons_eV": 3.62, "least_unscreened_plasma_energy_over_polarisations_eV": 3.21, "polarisation_of_plasmon_and_onset": "across c", "lowest_plasmon_eV": 12.2, "interband_onset_eV": null, "reflectance_percent": {"450 nm": 50, "550 nm": 51, "633 nm": 49, "650 nm": 49}, "permittivity_at_633_nm": {"ε1": 4.5, "ε2": 18}, "interband_ε2": {"0.5 eV": 39, "0.75 eV": 30, "1 eV": 22, "1.25 eV": 18, "1.5 eV": 14, "2 eV": 18, "3 eV": 11, "5 eV": 7.4}, "colour_CIELAB": {"L*": 76, "a*": 0, "b*": 0, "C*": 1}, "sunlight_absorbed_by_an_opaque_piece_percent": 48, "daylight_through_a_10_nm_film_percent": 26, "width_of_hyperbolic_range_eV": 0.0, "absorption_of_a_small_sphere_in_water_um2_per_um3": {"400 to 700 nm": 17, "700 to 1350 nm": 7.5}, "mean_interband_ε2_from_800_to_2500_nm": 24}, "structure": {"cell": {"a": 3.426, "c": 11.499}, "sites": [["Y", "1a", 0, 0, 0], ["Y", "2g", 0, 0, 0.2895], ["Mg", "1d", 0.5, 0.5, 0.5], ["Co", "2h", 0.5, 0.5, 0.1524]], "relaxed_in": "r²SCAN", "starting_structure": "a calculated one from the Alexandria database"}, "ground_state": {"method": "r²SCAN", "program": "dft", "energy_above_hull_meV_per_atom": 0, "magnetic_order": "ferromagnetic"}, "notes_on_the_results": {"notes": ["The free electrons' plasma energy is 3.62 eV (3.8 across c and 3.2 along c). The plasmon is given for light polarised across c, where the crystal conducts best. That polarisation's ε₁ first rises through zero at 1.38 eV, but with an ε₂ of 14 that is too damped to count as a plasmon. The lowest zero that is sharp, or has little loss, is the plasmon at 12.20 eV.", "Up to 8 eV, the mean ε₂ of the transitions between bands has a local peak of 18 at 2.1 eV. For light polarised across c, the ε₂ of the transitions between bands is already over 1 at 0.3 eV, the lowest energy that is looked at, so no onset is given. A clear window, in which it stays under 1 just above the plasmon, is looked for only where the plasmon lies under 5 eV.", "At 633 nm, by axis, ε is 7.0 + 19i across c and −0.67 + 16i along c. Depending on the polarisation, it reflects 48% across c and 51% along c, a contrast of 2 points by the unrounded values.", "The absorption of a small sphere of it in water has no strong, clear peak between 0.5 and 5 eV, but rises to 69 μm² per μm³ by 5 eV. The sphere's plasmon needs ε₁ near −3.5 and a small ε₂.", "From 1.11 eV to 1.37 eV, ε₁ is negative for one polarisation and positive for another, and that is the widest of several such stretches. But to count as hyperbolic it has to be larger in size than ε₂ in both, and no such range is 0.05 eV wide. Within that stretch it comes nearest at 1.28 eV, where ε is −2.4 + 16i across c and 1.2 + 21i along c."]}, "run_times": {"this_property": ["r²SCAN single point with independent-particle optics (6 atoms, 800 k-points, 400-point k-mesh for the optics, 105 bands, k·p interpolation between the k-points, spin-polarised): 1.9 min on 4 vCPUs (AMD EPYC)."]}}